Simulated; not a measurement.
{"formula": "CeFeSb2", "space_group": "C2/m", "property": "electric field gradients and quadrupole couplings", "method": {"name": "r²SCAN", "program": "dft", "known_error": "In our tests on 74 crystals, none a known magnet or with a U, 83 quadrupole couplings lay typically 10% from the measured ones, but small ones can be far off, and in four salts with nearly degenerate d orbitals Fe's Mössbauer splittings were mostly 1.6 to 3 times too large."}, "notes": ["The gradients are for atoms at rest. Vzz is the tensor's principal value of largest size. A coupling is the size of eQVzz/h, for the isotope's tabulated quadrupole moment Q (Stone, IAEA, INDC(NDS)-0833, 2021). A site's number counts its element's sites in the structure's order.", "Spin–orbit coupling is left out, which can move the gradients at and beside Ce and Sb. In our tests it moved some heavy elements' by next to nothing, and Bi's in Bi₂Se₃ by over half.", "The gradients are those of the magnetic state, whose order, uneven filling of the orbitals or slight distortion can give a site a gradient or an asymmetry that the structure's symmetry forbids. Where it makes a site's atoms differ, the largest is given. An NQR line leaves out the hyperfine field of that order, which would split it.", "The remaining notes are on the crystal's structure and ground state.", "r²SCAN leaves the 4f electron of trivalent Ce at the Fermi level, which can make an insulator a metal. A partly filled 4f shell has several states in r²SCAN, and a calculation can end in one that is up to 0.1 eV per atom above the lowest. r²SCAN puts the magnetic metals Cr, Fe and Co too low in energy beside many of their compounds, so one that has been made can seem unstable, most of all where that element is among its competing phases.", "r²SCAN can give a metal moments that are too large, or that the real one lacks, and can choose the wrong order."], "caution": "Some of these results are doubtful; see the notes after them.", "structure": {"cell": {"a": 6.036, "b": 6.033, "c": 10.878, "beta": 91.58}, "sites": [["Ce", "4i", 0.2363, 0, 0.2625], ["Fe", "4g", 0, 0.2213, 0], ["Sb", "4h", 0, 0.2494, 0.5], ["Sb", "4i", 0.2681, 0, 0.8467]], "relaxed_in": "r²SCAN", "starting_structure": "a calculated one from the Materials Project"}, "values": {"sites": {"Ce": {"Vzz_1e21_V_per_m2": null}, "Fe": {"Vzz_1e21_V_per_m2": null}, "Sb1": {"Vzz_1e21_V_per_m2": -38.9, "asymmetry": 0.01, "Vzz_axis": "along c", "isotope": "121Sb", "quadrupole_coupling_size_MHz": 510, "highest_NQR_line_MHz": 153}, "Sb2": {"Vzz_1e21_V_per_m2": 3.24, "asymmetry": 0.71, "Vzz_axis": "at 39° to its shortest bond (to Fe)", "isotope": "121Sb", "quadrupole_coupling_size_MHz": 42.6, "highest_NQR_line_MHz": 11.8}}}, "ground_state": {"method": "r²SCAN", "program": "dft", "energy_above_hull_meV_per_atom": 79, "magnetic_order": "ferrimagnetic", "kind_of_order_is_decided_in_this_method": false}, "notes_on_the_results": {"notes": ["In 10²¹ V/m², Vzz comes out as −2.87 (asymmetry 0.34) at Ce. That isn't given as a value, since the f shell may be partly filled, and this calculation can't be relied on for which of its orbitals are filled.", "In 10²¹ V/m², Vzz comes out as +1.25 (asymmetry 0.73) at Fe. That isn't given as a value, since it changes much with the k-points.", "At Sb2, a coarser mesh of k-points changes the gradient by 11%.", "By Löwdin's projections, Sb1's p orbital along the axis of Vzz holds 1.39 electrons, and the two across it 1.00 each on average; Sb2's p orbital along the axis of Vzz holds 1.33 electrons, and the two across it 1.32 each on average. These counts move charge from anions to cations, so they compare only between sites with like neighbours, and to about 0.03 electron. In our tests such counts followed large changes of a gradient, but not always those of about 10%.", "The remaining notes are on the crystal's structure and ground state.", "The crystal's relaxation began in space group P4/nmm with 8 atoms in the primitive cell, and didn't keep that symmetry.", "The magnetic order is undecided, since the lowest states are too close to rank with confidence."]}, "run_times": {"this_property": ["r²SCAN single point with electric field gradients (16 atoms, 486 k-points, spin-polarised): 4.6 min on 32 vCPUs (AMD EPYC).", "r²SCAN single point with electric field gradients (16 atoms, 216 k-points, spin-polarised): 5.5 min on 16 vCPUs (AMD EPYC).", "r²SCAN single point (16 atoms, 224 k-points, spin-polarised): 5.1 min on 16 vCPUs (AMD EPYC).", "Together these used 5.3 vCPU-hours."]}}